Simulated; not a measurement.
{"material": "amorphous SiO₂/largely crystalline HfO₂ with an oxide layer of 75% Th and 25% Mg", "family": "dipole layers between amorphous silica and largely crystalline hafnia", "design": {"dopant": "Th", "codopant": "Mg", "share": 25}, "added_cations_1e14_per_cm2": {"Mg": 1.81, "Th": 5.44}, "method": "Learned potentials made this structure. NEP89 quenched the two films, and PET-MAD relaxed them, and then, with every mass set to 25 u, melted the middle of the stack at 5000 K, held it at 3200 K for 4.5 ps, cooled it to 1400 K in 9 ps and then to 100 K, and relaxed it. r²SCAN at 500 eV (PAW, Γ point, dipole correction) then relaxed it for up to 12 steps, towards 0.12 eV/Å. Atoms tagged 0 stayed where the potentials put them, and those tagged 2 moved as one body. The undoped stacks' and crystalline oxides' values were calculated beforehand in the DFT code, with the same PAW files. A threshold shift is the vacuum step of a blank, which is the same stack with a layer of HfO₂, less this stack's.", "check_against_measurements": "This method missed its check: for six elements, differences between mean shifts were 0.32 V off, where 0.25 was allowed and predicting no change gives 0.44. That supports a large change's direction, and not its size. The other quantities are unchecked. No measured shift was compared for Th.", "limits": "There is no silicon channel, gate metal or fixed charge, and the layer was put at the interface by hand. The potentials have no explicit long-range electrostatics. PET-MAD's energies favour large dipoles more than r²SCAN's do, so it probably exaggerates differences between layers. The slab's free faces can set its gap. The melt's height is fixed by an assumed volume for each oxide, which the added thickness mostly repeats.", "note": "This is one small glass. Its step scatters from glass to glass by 0.6 to 1.2 V, depending on the layer, so only the mean of many is a prediction. A state's shares are as the DFT code divides it among the atoms, and another division would give other shares.", "zero_of_the_shifts": "The blank only adds HfO₂ to HfO₂, which should shift nothing, yet its vacuum step lies 0.26 ± 0.05 V from that of the stack with no layer, for an unknown cause. So the zero of these shifts is unsure by about that much, and those from the blank were mostly more negative than the measured ones.", "threshold_shift_of_all_cells_V": {"mean": -0.426, "standard_error": 0.066, "cells": 126, "mean_from_the_stack_with_no_layer": -0.151}, "r2SCAN": {"vacuum_step_hafnia_less_silica_eV": -1.909, "slab_gap_eV": 3.807, "highest_filled_state_shares": {"O": 0.95, "Si": 0.02, "Hf": 0.0, "Th": 0.02, "Mg": 0.0}, "lowest_empty_state_shares": {"O": 0.38, "Si": 0.0, "Hf": 0.59, "Th": 0.03, "Mg": 0.0}, "threshold_shift_V": 1.175, "largest_force_left_eV_per_angstrom": 0.066, "dopants": {"Mg": {"effective_coordination_number": 4.25, "oxygen_bond_angstrom": 2.029, "share_of_its_oxygens_on_Si": 0.67, "share_of_its_oxygens_on_Hf": 0.67}, "Th": {"effective_coordination_number": 5.62, "oxygen_bond_angstrom": 2.341, "share_of_its_oxygens_on_Si": 0.52, "share_of_its_oxygens_on_Hf": 0.62}}, "Si_O_Si_bridges": 37, "oxygens_on_one_Si": 22, "O_O_bonds": 0}, "structure_from_the_learned_potentials": {"cell_angstrom": [10.5, 10.5, 29.0], "elements": "O O Si O O O O O O O Si O O O Si Si O O Si Si O O Si Si O O Si O Si Si O Si Si Si Si Si O Si Si O Si O Si O O O O O Si O O O O O O Si O O O O O O O Si O O Si O O O O O O Hf Hf Hf O O O Hf O O O O O Hf O O O Hf Hf Hf O O O Hf O O O O O Hf O O O O O O O Hf O O O O Hf O Hf O O Hf Hf O O O Hf O O O O O Hf O Hf Hf Hf Hf O Hf O O O Hf O Hf O O O Th O O O O Th O O O O O O O Mg Th Mg Th Th Th", "tags": "1010001011010010111101101000001110001111111110101111000010000010000101112211222121112211111212222121121221212212111112122111222222211112111222211111111111111111111111", "positions_angstrom": [[8.697, 8.657, 9.98], [10.096, 2.97, 5.972], [3.087, 0.823, 17.613], [10.276, 7.886, 8.095], [8.275, 9.634, 7.452], [0.673, 5.413, 7.214], [6.925, 3.319, 10.749], [6.567, 9.819, 5.307], [0.464, 5.952, 9.528], [1.632, 7.802, 10.905], [7.968, 6.648, 6.321], [2.904, 9.572, 14.349], [10.433, 0.871, 7.516], [6.603, 4.826, 8.313], [6.152, 6.71, 11.967], [10.237, 1.318, 5.962], [5.696, 8.25, 11.976], [9.253, 3.905, 14.73], [6.702, 2.428, 12.146], [1.536, 3.402, 11.494], [8.426, 7.992, 5.465], [3.946, 2.088, 11.0], [4.464, 6.148, 14.351], [3.906, 7.888, 7.871], [9.864, 7.086, 13.83], [9.047, 0.356, 5.337], [1.273, 0.52, 8.347], [5.052, 3.951, 6.491], [8.095, 9.594, 5.839], [8.754, 8.41, 8.404], [6.034, 5.894, 10.564], [2.494, 9.05, 10.359], [3.19, 2.551, 9.643], [2.573, 0.771, 5.808], [4.541, 2.48, 6.942], [5.128, 10.182, 5.972], [2.99, 9.928, 11.646], [10.046, 7.769, 15.31], [9.093, 2.293, 14.373], [0.109, 1.611, 14.296], [6.978, 4.761, 9.912], [7.654, 6.553, 12.529], [3.91, 2.662, 12.537], [2.409, 3.883, 10.164], [0.69, 8.891, 15.463], [2.347, 10.496, 7.243], [6.241, 0.889, 12.077], [4.578, 6.407, 7.722], [9.981, 4.634, 9.725], [0.06, 4.04, 11.156], [8.534, 5.244, 10.109], [8.076, 2.402, 13.08], [7.896, 7.128, 7.89], [5.435, 1.147, 6.654], [3.135, 2.264, 6.146], [9.962, 4.317, 6.934], [6.092, 2.549, 15.824], [4.354, 2.448, 8.549], [2.32, 7.533, 7.632], [6.473, 6.124, 5.964], [8.878, 5.3, 6.211], [1.109, 0.936, 5.127], [3.76, 8.596, 9.364], [0.96, 6.769, 8.107], [9.624, 3.639, 8.381], [4.681, 8.892, 6.857], [5.628, 5.337, 7.114], [1.89, 1.834, 9.012], [3.78, 10.468, 5.048], [5.414, 3.2, 12.864], [2.922, 1.998, 18.784], [1.324, 9.895, 9.508], [5.712, 5.739, 21.941], [6.967, 2.237, 23.523], [0.413, 5.784, 19.838], [4.942, 2.218, 19.412], [8.435, 5.741, 22.128], [5.713, 2.238, 21.941], [5.675, 0.488, 23.898], [6.738, 0.905, 16.605], [5.673, 7.494, 23.897], [6.991, 7.91, 19.924], [4.861, 7.651, 14.893], [1.584, 0.566, 20.406], [0.42, 3.99, 23.889], [9.551, 7.489, 22.416], [2.867, 6.05, 14.621], [6.171, 9.954, 15.383], [9.953, 3.847, 20.338], [6.408, 4.244, 16.776], [8.49, 2.555, 19.391], [6.969, 9.236, 23.523], [4.642, 0.373, 20.246], [3.187, 2.24, 22.137], [5.716, 9.234, 21.939], [9.55, 3.989, 22.415], [0.421, 0.489, 23.89], [1.785, 7.202, 19.622], [8.437, 9.238, 22.129], [1.852, 4.428, 19.506], [9.313, 5.716, 18.538], [4.299, 7.492, 22.427], [3.517, 1.44, 13.52], [8.117, 7.487, 23.946], [2.862, 3.989, 23.949], [4.392, 3.893, 20.361], [5.674, 3.992, 23.898], [7.713, 5.671, 15.846], [8.114, 3.989, 23.941], [1.712, 9.238, 23.523], [0.112, 6.52, 16.217], [0.42, 7.489, 23.89], [4.713, 0.765, 17.561], [8.645, 8.339, 15.861], [7.669, 5.927, 19.815], [10.325, 9.269, 18.738], [9.587, 4.835, 16.632], [0.463, 5.733, 21.933], [9.425, 7.353, 20.373], [1.713, 5.737, 23.522], [6.969, 5.739, 23.522], [6.353, 5.869, 18.26], [0.762, 3.73, 16.557], [7.189, 9.661, 18.144], [9.55, 0.49, 22.417], [3.185, 9.242, 22.137], [2.861, 0.49, 23.952], [3.186, 5.741, 22.136], [0.46, 2.237, 21.935], [8.116, 0.488, 23.944], [4.301, 0.49, 22.428], [10.359, 1.998, 18.493], [1.53, 0.396, 13.173], [8.598, 9.254, 19.635], [5.371, 9.103, 19.492], [4.302, 3.992, 22.426], [8.82, 0.606, 20.3], [1.172, 2.44, 19.9], [6.76, 1.787, 18.631], [0.462, 9.234, 21.935], [8.433, 2.238, 22.129], [1.714, 2.239, 23.521], [2.859, 7.489, 23.95], [1.458, 9.27, 19.751], [4.618, 3.79, 17.769], [1.285, 1.839, 11.794], [8.235, 3.564, 17.536], [2.88, 4.045, 16.091], [2.846, 5.914, 17.223], [0.168, 9.636, 12.547], [2.666, 3.78, 12.696], [7.338, 4.023, 20.137], [4.933, 9.92, 13.156], [8.589, 1.448, 15.719], [2.516, 9.826, 18.027], [4.747, 8.216, 17.769], [5.043, 5.067, 15.433], [2.271, 1.447, 16.376], [5.061, 5.921, 12.909], [4.304, 7.672, 20.338], [0.269, 1.694, 16.47], [6.63, 7.873, 16.465], [8.476, 5.593, 13.938], [3.883, 5.755, 19.195], [2.667, 8.119, 16.008], [10.024, 7.839, 11.584]]}, "structure_after_r2SCAN": {"cell_angstrom": [10.5, 10.5, 29.0], "elements": "O O Si O O O O O O O Si O O O Si Si O O Si Si O O Si Si O O Si O Si Si O Si Si Si Si Si O Si Si O Si O Si O O O O O Si O O O O O O Si O O O O O O O Si O O Si O O O O O O Hf Hf Hf O O O Hf O O O O O Hf O O O Hf Hf Hf O O O Hf O O O O O Hf O O O O O O O Hf O O O O Hf O Hf O O Hf Hf O O O Hf O O O O O Hf O Hf Hf Hf Hf O Hf O O O Hf O Hf O O O Th O O O O Th O O O O O O O Mg Th Mg Th Th Th", "tags": "1010001011010010111101101000001110001111111110101111000010000010000101112211222121112211111212222121121221212212111112122111222222211112111222211111111111111111111111", "positions_angstrom": [[8.642, 8.729, 9.952], [10.096, 2.97, 5.972], [3.012, 1.372, 17.344], [10.276, 7.886, 8.095], [8.275, 9.634, 7.452], [0.673, 5.413, 7.214], [6.858, 3.59, 10.715], [6.567, 9.819, 5.307], [0.512, 5.985, 9.526], [1.724, 7.856, 10.964], [7.968, 6.648, 6.321], [2.892, 9.863, 14.23], [10.433, 0.871, 7.516], [6.603, 4.826, 8.313], [6.154, 7.082, 11.704], [10.237, 1.318, 5.962], [5.737, 8.619, 11.68], [9.253, 4.368, 14.539], [6.649, 2.738, 12.097], [1.51, 3.517, 11.446], [8.426, 7.992, 5.465], [3.948, 2.238, 11.004], [4.43, 6.591, 14.062], [3.906, 7.888, 7.871], [9.76, 7.477, 13.768], [9.047, 0.356, 5.337], [1.273, 0.52, 8.347], [5.052, 3.951, 6.491], [8.095, 9.594, 5.839], [8.754, 8.41, 8.404], [6.075, 6.208, 10.343], [2.522, 9.105, 10.336], [3.177, 2.59, 9.625], [2.573, 0.771, 5.808], [4.541, 2.48, 6.942], [5.128, 10.182, 5.972], [3.013, 10.086, 11.533], [9.987, 8.372, 15.122], [9.059, 2.743, 14.236], [0.04, 2.021, 14.176], [6.991, 4.977, 9.863], [7.64, 6.89, 12.296], [3.876, 2.884, 12.502], [2.369, 3.936, 10.087], [0.582, 9.561, 15.062], [2.347, 10.496, 7.243], [6.286, 1.19, 12.028], [4.578, 6.407, 7.722], [9.979, 4.696, 9.698], [0.025, 4.132, 11.146], [8.565, 5.388, 10.042], [8.026, 2.824, 12.992], [7.896, 7.128, 7.89], [5.435, 1.147, 6.654], [3.135, 2.264, 6.146], [9.962, 4.317, 6.934], [6.043, 3.066, 15.554], [4.354, 2.448, 8.549], [2.32, 7.533, 7.632], [6.473, 6.124, 5.964], [8.878, 5.3, 6.211], [1.109, 0.936, 5.127], [3.765, 8.631, 9.336], [0.96, 6.769, 8.107], [9.624, 3.639, 8.381], [4.681, 8.892, 6.857], [5.628, 5.337, 7.114], [1.899, 1.81, 9.037], [3.78, 10.468, 5.048], [5.348, 3.501, 12.805], [2.846, 2.611, 18.451], [1.286, 9.86, 9.48], [5.568, 6.404, 21.598], [6.823, 2.902, 23.179], [0.317, 6.44, 19.498], [4.878, 2.876, 19.113], [8.292, 6.406, 21.784], [5.569, 2.903, 21.597], [5.531, 1.154, 23.554], [6.65, 1.394, 16.324], [5.53, 8.159, 23.554], [6.836, 8.519, 19.553], [4.859, 8.08, 14.591], [1.538, 1.215, 20.13], [0.276, 4.655, 23.546], [9.408, 8.155, 22.072], [2.834, 6.47, 14.328], [6.146, 10.399, 15.131], [9.832, 4.523, 20.002], [6.39, 4.729, 16.52], [8.423, 3.191, 19.067], [6.826, 9.901, 23.179], [4.539, 1.029, 19.929], [3.044, 2.906, 21.793], [5.572, 9.9, 21.596], [9.406, 4.655, 22.071], [0.277, 1.154, 23.546], [1.665, 7.857, 19.204], [8.293, 9.904, 21.785], [1.769, 5.088, 19.244], [9.22, 6.378, 18.204], [4.156, 8.158, 22.084], [3.51, 1.687, 13.505], [7.973, 8.153, 23.602], [2.718, 4.655, 23.606], [4.265, 4.537, 20.041], [5.53, 4.657, 23.554], [7.681, 6.193, 15.58], [7.971, 4.655, 23.598], [1.568, 9.904, 23.179], [0.226, 7.243, 16.097], [0.276, 8.155, 23.546], [4.633, 1.247, 17.292], [8.609, 8.885, 15.764], [7.572, 6.558, 19.48], [10.193, 9.969, 18.451], [9.596, 5.472, 16.335], [0.319, 6.399, 21.59], [9.307, 8.009, 20.037], [1.57, 6.402, 23.178], [6.825, 6.405, 23.179], [6.259, 6.445, 17.934], [0.74, 4.328, 16.313], [7.026, 10.306, 17.863], [9.407, 1.156, 22.073], [3.041, 9.907, 21.793], [2.717, 1.155, 23.608], [3.042, 6.406, 21.792], [0.316, 2.903, 21.591], [7.973, 1.153, 23.601], [4.157, 1.156, 22.085], [10.31, 2.598, 18.253], [1.405, 0.575, 13.236], [8.452, 9.894, 19.31], [5.201, 9.758, 19.099], [4.158, 4.657, 22.082], [8.673, 1.244, 19.976], [1.13, 3.092, 19.602], [6.677, 2.48, 18.272], [0.318, 9.9, 21.591], [8.289, 2.904, 21.785], [1.57, 2.904, 23.178], [2.716, 8.155, 23.607], [1.32, 9.92, 19.479], [4.579, 4.324, 17.488], [1.304, 1.97, 11.78], [8.292, 4.185, 17.242], [2.872, 4.465, 15.761], [2.813, 6.381, 16.921], [0.148, 9.901, 12.356], [2.62, 3.994, 12.639], [7.222, 4.655, 19.802], [4.882, 10.211, 12.934], [8.533, 1.953, 15.607], [2.436, 10.4, 17.799], [4.601, 8.706, 17.442], [5.035, 5.545, 15.167], [2.196, 1.97, 16.094], [5.016, 6.316, 12.624], [4.133, 8.36, 20.006], [0.196, 2.242, 16.288], [6.55, 8.352, 16.183], [8.379, 5.96, 13.718], [3.808, 6.394, 18.87], [2.525, 8.485, 15.84], [10.076, 8.038, 11.469]]}, "run_times": ["melt and quench of 2 cells with the learned potential PET-MAD, 64 runs (166 atoms): 3,061 to 6,061 s each on 4 vCPUs (AMD EPYC, Intel Xeon).", "r²SCAN relaxation, 127 runs (166 atoms): 162 to 914 s each on 16 vCPUs (AMD EPYC, Intel Xeon).", "HSE06 single point, 4 runs (166 atoms): 492 to 948 s each on 16 vCPUs (AMD EPYC, Intel Xeon)."]}